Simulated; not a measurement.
{"formula": "La2Co3IrSi4", "space_group": "P-4m2", "property": "Mössbauer parameters", "of": {"nucleus": "193Ir"}, "method": {"name": "r²SCAN", "program": "dft", "known_error": "These runs use the DFT code's usual PAW data, as the ground state did."}, "notes": ["The hyperfine field rests on the calculated magnetic order, leaves out its orbital and dipolar parts, which can be as large, and isn't given as a value. It has hardly been tested at this nucleus, and may be several times off.", "Spin–orbit coupling is left out, which can move the gradients at and beside Ir. In our tests it moved some heavy elements' by next to nothing, and Bi's in Bi₂Se₃ by over half.", "The gradients are those of the magnetic state, whose order, uneven filling of the orbitals or slight distortion can give a site a gradient or an asymmetry that the structure's symmetry forbids.", "Where the asymmetry is near 1, the signs and Vzz's axis say little.", "The remaining notes are on the crystal's structure and ground state.", "r²SCAN puts the magnetic metals Cr, Fe and Co too low in energy beside many of their compounds, so one that has been made can seem unstable, most of all where that element is among its competing phases.", "r²SCAN can give a metal moments that are too large, or that the real one lacks, and can choose the wrong order."], "caution": "The crystal's structure or ground state is in some doubt; see the notes after the results.", "structure": {"cell": {"a": 4.031, "c": 10.187}, "sites": [["La", "2g", 0, 0.5, 0.2419], ["Co", "1a", 0, 0, 0], ["Co", "1b", 0.5, 0.5, 0], ["Co", "1c", 0.5, 0.5, 0.5], ["Ir", "1d", 0, 0, 0.5], ["Si", "2g", 0, 0.5, 0.6187], ["Si", "2g", 0, 0.5, 0.8926]], "relaxed_in": "r²SCAN", "starting_structure": "a guess, made by putting other elements into another crystal's structure, and relaxing or resizing it with learned potentials"}, "values": {"sites": {"Ir": {"isomer_shift_mm_per_s": 0.55, "quadrupole_splitting_mm_per_s": -0.73, "Vzz_1e21_V_per_m2": -4.15, "asymmetry": 0.94, "Vzz_axis": "along c", "contact_hyperfine_field_T": null}}}, "ground_state": {"method": "r²SCAN", "program": "dft", "energy_above_hull_meV_per_atom": 1, "magnetic_order": "antiferromagnetic", "kind_of_order_is_decided_in_this_method": false}, "notes_on_the_results": {"notes": ["The parameters are for atoms at rest. Velocities are for the γ ray of 73 keV. The splitting has the sign of eQVzz, for the ground level's tabulated quadrupole moment Q of +751 mb (Stone, IAEA, INDC(NDS)-0833, 2021).", "At Ir the calculation gives a contact hyperfine field of size 3.6 T.", "By Löwdin's projections in the DFT code, Ir's d orbitals hold 8.07 electrons, and dxy + dx²−y² − (dxz + dyz)/2 − dz² is −0.11, with z along the axis of Vzz. These counts move charge from anions to cations, so they compare only between sites with like neighbours, and to about 0.03 electron. A positive imbalance makes Vzz more positive, but uneven p orbitals, which aren't counted, often outweigh it.", "The isomer shift is against Ir metal, from the density at the nucleus by a straight line that is fitted to the measured shifts of 7 sites. So few sites make the known error itself unsure, and five of them are complex ions, which we calculated in salts of our own choice.", "The remaining notes are on the crystal's structure and ground state.", "The magnetic order is undecided, since the lowest states are too close to rank with confidence.", "In its magnetic order, a distortion strains the crystal by up to 0.5%, which is averaged out in the structure that is given."]}, "run_times": {"this_property": ["r²SCAN single point with electric field gradients (20 atoms, 630 k-points, spin-polarised): 2.5 min on 16 vCPUs (Intel Xeon).", "r²SCAN single point with electric field gradients on a coarser k-mesh as a check (20 atoms, 280 k-points, spin-polarised): 90 s on 16 vCPUs (Intel Xeon).", "r²SCAN single point (20 atoms, 288 k-points, spin-polarised): 4.8 min on 16 vCPUs (AMD EPYC).", "Together these used 2.3 vCPU-hours."]}}